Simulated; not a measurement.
{"film": "Al3Ta", "face": "Al₃Ta(110)", "precursor": "Ta(CH3)3Cl2", "co_reactants": ["AlH(CH3)2"], "about": "A calculated cycle of thermal atomic layer deposition (ALD), in growth on one face of the film itself, so it says nothing of nucleation on another material. Its values are calculated, and use a measurement only where they say so. The precursor and the process may never have been tried, and volatility wasn't calculated. * marks an adsorbed species, (g) a gas and (s) a solid. Formulas show which atoms are joined, and no multiple bonds.", "caveat": "In rev-vdW-DF2's tests of this slab with Cl, CO and an adatom, a finer k-mesh than the energies' moved an energy of adsorption by up to 0.01 eV (0.7%), a wider cell (where the site was the same) by 0.01 eV (0.6%), and more held layers by 0.04 eV (2.3%), where the percentages are of those energies' mean size.", "series": ["Thermal ALD on Al₃Ta(110) with AlH(CH3)2, in which the metal's precursor changes", "Thermal ALD on Al₃Ta(110) from Ta(CH3)3Cl2, in which the co-reactant changes", "Thermal ALD from Ta(CH3)3Cl2 and AlH(CH3)2, in which the film or its face changes"], "conditions": "Single AlH(CH3)2 units are in equilibrium with larger molecules, which are taken to land as such units with no barrier.", "method": {"slab": "The slab was cut from the crystal at rev-vdW-DF2's lattice (a = 3.846, c = 8.550 Å), and is 8.1 Å thick, with its lowest 57% of atoms held and Al outermost. In rev-vdW-DF2 it had the lowest surface energy of 23 endings of 9 low-index faces that aren't polar, each in its smallest cell, at chemical potentials midway between those of the film's equilibria with its two neighbouring solids.", "dft": "Plane-wave PAW DFT in our DFT code. Each adsorbed fragment and each step was calculated alone on a slab about 11 to 14 Å wide. Learned potentials proposed poses and paths, and rev-vdW-DF2 gave the structures and the adsorbates' harmonic vibrations. r²SCAN+rVV10, optB88-vdW and RPBE are single points on those. optB88-vdW is close kin to rev-vdW-DF2, so their agreement shows little. RPBE has no dispersion, and can leave a molecule unbound on those structures, which acts as a false barrier to its landing, so its kinetics means little for bulky precursors.", "network": "The steps were listed by rule: the loss of each ligand, the scissions of small fragments, chosen transfers of H and of ligands, and the ways to volatile products. A step outside that list may be faster. A metal complex or silane that any of our cycles doses is taken only in the pose in which it lands, even where a step makes it on the face. Some have a form that is lower by 0.2 to about 2 eV, so such a step can be far too slow. No step here joins C* to C2*, which can matter. The co-reactant by itself runs on all this cycle's steps, which depend on the precursor's ligands, so its own deposit, and whether growth counts as self-limited, can differ greatly between cycles on one face.", "rates": "Harmonic transition-state theory, on the adsorbates' own modes less a saddle's lowest, with those under 50 cm⁻¹ raised to that, and ideal gases with their full entropy. There's no tunnelling, and equivalent paths count once. Diffusion and a molecule's landing in its adsorbed state are assumed to have no barrier. An atom joins or leaves a solid, with no barrier, as a bare adatom. On a flat face a lone one usually lies well above the solid, so the last ligand may leave more easily at a real step or island. A metal atom can also do so with one of the face's O, as at a kink, and in a further run with one halogen. Either can give etching, which may or may not be real. Where DFT's layers of a compound film's own elements, or of Al or Zn, gather into islands, atoms also pass straight between those and the solids, which can speed etching as well as growth, though a step's values are a lone adatom's. Other atoms first have to leave theirs.", "simulation": "Our own mean-field rate equations, with 15 sites a nm² and nothing fitted to measurements, ran from the clean face for up to 100 cycles. Residues can go on building up for thousands, so even a growth that isn't marked as still changing may later fall, or stop. By-products never return, one with a metal, Si or B but no C or H leaves no faster than its vapour pressure in that functional allows (where it isn't also a reactant, and the calculated solids and 100 Pa of O2 can make it up; RPBE's is often many powers of ten above the others', and can give false etching), and the face keeps its structure. In a cycle, residues stay on top and block the face, and a solid that their chemical potentials favour is only noted. The precursor was also run by itself, on the steps that all its cycles on this face share, and once more with its metal's carbides, nitrides, oxides and phosphides free to grow and one atomic layer of the film within reach. Any carbon of its own can also become graphite, with no barrier, in a third such run, and in no other. In those three its own O, and its N except on a nitride, are crowded as its other fragments are. No other solid has a surface of its own, so the model can miss the growth of an oxide that ends a real window. The cycles ended sooner only where they repeated exactly, or were very slow to integrate. Any others are marked as still changing if their deposit varied by over 5% plus 0.005 atoms a nm² in the last 30, unless they swing. A swing's mean can depend on the time steps. The metal and each calculated compound of the film's two elements can grow, with no barrier to nucleation or to mixing, though a bare metal atom reaches a compound only through its pure solid, and one atomic layer of the earlier film can react in each cycle, or in the whole of a reactant's run by itself. Many windows rest on that depth. Bare foreign adatoms that are under 1e-20 a site name no solid, unless the face also holds islands of them, or bare carbon chains.", "crowding": "A fragment's binding weakens as in DFT's layers of it, or of one with the same two or more atoms other than H, and steeply beyond the densest, which a small cell can make too sharp for a large ligand. Any other, and NH3, is raised by the layer's spreading pressure times its van der Waals footprint, and if it's volatile by at most its binding. Any attraction in DFT's layers is left out, unless single atoms gather into islands. A gas with a calculated vapour pressure counts as volatile above 1e-4 Pa, a sharp switch that can itself start or stop the growth. Only this cycle's own layers lend their curves, so another cycle on this face may crowd the same fragment differently. A molecule that may lie on top of the layer takes almost no room, so one that evaporates slowly can pile up past a layer. A metal complex's saddle is raised as its reactants are, and any other by the mean of its two sides. There are no hydrogen bonds between unlike species, so NH3 and H2O are hindered too much. In 5678 of our rev-vdW-DF2 calculations of a fragment or a saddle in a layer of another, made after this rule was chosen, the mean rise was 0.52 eV, and 0.80 eV by this rule, whose mean error was 0.50 eV (77% of the rises' mean size). 40% of those layers were of O, CO, Cl or F, and 75% on pure metals. A full layer can jam, since a step's products need their whole size in it, which can give a false lack of growth. Growth can be very sensitive to those sizes: making one residue 7% smaller cut one cycle's a hundredfold, and giving fragments that differ only in H their own sizes, in place of one, moved some onsets by over 200 K, in several functionals alike. The model also assumes that H crowds only H, that bare metal atoms crowd only each other, that a co-reactant's own O, N, halogen, Si, B, Al or Zn species crowd only each other (but for O beside a halide or oxide precursor), and that all the rest crowd each other. In DFT's layers those groups do crowd each other. The assumption stands in for a real layer's defects and for reactions on top of it, so the groups' amounts can add up to more than a real face holds. One further run has a single group."}, "checks_against_measurements": ["This model missed our pass mark against published processes (70% of each outcome right, and temperatures within 50 K, better than guessing their median and 75% in order). So did an earlier version, whose cases guided its changes. It ran at its own doses, on flat faces, and is fitted to no case, but wasn't built blind to any. Growth counted, self-limited or not, at any temperature that the paper tried, unless one foreign solid stayed favoured. The figures are rev-vdW-DF2's. Its new cases are too few for a pass. Of 6 processes that grew the metal, it grew it in 3, but all of those are just old cases with one more dose. In 6 that grew an oxide or a nitride, it grew no metal, but nothing else either. Many of the published ones are only upper bounds, and one is disputed. On the old cases, which are no test of the changes, it grew the metal in 19 of the 24 that did (RPBE in 4, and rev-vdW-DF2 in 2 if every adsorbate crowds every other), and wrongly in 3 of the 11 that didn't. It was off by 78 K (16%; +58 K) in 18 lowest reported temperatures of growth, against 47 K for guessing, and by 267 K (50%; +255 K) in 8 of decomposition, or 126 K (24%; +37 K) with graphite, against 86 K. Temperatures outside 50 to 650 °C count as those ends, and without graphite 9 of the 15 precursors didn't decompose below 650 °C. Most of the processes that grew the metal burn the ligands of Ru, Rh or Ir, and none confirms the model's growth from a chloride, or of a silicide or an aluminide.", "Against the tabulated enthalpies of 26 whole reactions of 12 precursors (halides, carbonyls and RuO₄), for each molecule of precursor, the mean absolute error was 1.57 eV (47% of the mean size) in rev-vdW-DF2, 1.59 (47%) in r²SCAN+rVV10, 1.94 (57%) in optB88-vdW and 1.76 (52%) in RPBE. Every one was too far uphill in every method, so the methods' spread doesn't show this error. VASP repeated three of them in all but RPBE, and was a further 0.05 to 0.36 eV uphill (2% to 13% of the error). In rev-vdW-DF2, 93 differences between them of over 0.3 eV (5.1 on average) were 15% off, and 95% had the right sign. So rev-vdW-DF2 missed our pass mark (0.5 eV and 15%). For 3 that burn two precursors' ligands, the mean absolute error was 5.53 eV (8.9% of the mean size) in rev-vdW-DF2, 4.46 (7.1%) in r²SCAN+rVV10, 5.67 (9.1%) in optB88-vdW and 4.88 (7.8%) in RPBE. So rev-vdW-DF2 missed our pass mark (the same).", "Against 15 barriers of small molecules on Ru, Rh, Ir and NiAl, derived from measurements (three are those of functionals that match molecular beams, one of them RPBE), the mean absolute error was 0.41 eV (46% of the mean size) in rev-vdW-DF2, 0.50 (55%) in r²SCAN+rVV10, 0.35 (39%) in optB88-vdW and 0.16 (18%) in RPBE. On average rev-vdW-DF2 put the 7 from the gas 0.56 eV (77%) too low, the 5 splittings on the surface 0.29 eV (31%) too low and the 3 recombinations 0.28 eV (22%) too high. In rev-vdW-DF2, 29 differences between them of over 0.2 eV (0.87 on average) were 58% off, and 86% had the right sign. So rev-vdW-DF2 missed our pass mark (0.2 eV and 25%, with differences under 50% off and 85% right in sign). RPBE met it. Trends between faces are barely tested. No measured case had a halogen, a precursor or a large ligand, or was on Mo or a silicide.", "Against 9 binding energies of H, O and small molecules on Ru, Rh and Ir, derived from measurements, the mean absolute error was 0.33 eV (29% of the mean size) in rev-vdW-DF2, 0.49 (43%) in r²SCAN+rVV10, 0.33 (29%) in optB88-vdW and 0.29 (25%) in RPBE. In rev-vdW-DF2, all of them were too strong. RPBE's error is mostly that of NH₃ and two alkanes, which it binds too weakly or not at all. So rev-vdW-DF2 missed our pass mark (0.2 eV and 25%, with differences under 50% off and 85% right in sign). Trends between faces are barely tested. No measured case had a halogen, a precursor or a large ligand, or was on Mo or a compound."], "this_network": {"fragments": 62, "steps": {"with a saddle": 98, "with no saddle on their lowest proposed path": 2, "with an estimated top": 5, "dropped, since a fragment of theirs falls apart by itself": 1}, "layers": 11}, "how_steps_are_given": "All are for the bare face, and count from reactants that lie apart, so crowding changes them. A rate is the constant times each reactant's coverage, and a landing's is for one site at its dose's pressure. The bonds and the prefactor are rev-vdW-DF2's, and the prefactor goes with the electronic barrier at 300 °C. The lists of fastest steps rank only scissions, chosen transfers and desorption, and not additions or most other reverse steps, which may be faster.", "cycle": {"simulation": "rev-vdW-DF2's at 150 °C", "outcome": "growth, off the film's composition, with solid TaC favoured; the deposit rises steeply with a longer dose of AlH(CH3)2, to several layers", "its last cycle's balance for each Ta atom, to two figures, without traces but with side reactions, which an endless supply of gas can make huge": "Ta(CH3)3Cl2(g) + 1.9 [AlH(CH3)2]2(g) + 2.6 AlH(CH3)2(g) → 0.42 Al3Ta(s) + 0.29 Ta2Al(s) + 2.7 Al(CH3)3(g) + 1.1 Al(CH3)2Cl(g) + 0.81 AlH(CH3)Cl(g) + 0.37 AlH2(CH3)(g) + 0.17 H2(g) + 4.7 CH4(g)", "route": "One closed route along that cycle's net flows, for one unit of Ta2Al. Others run beside it, so its net reaction needn't be the balance.", "net": {"reaction": "2 Ta(CH3)3Cl2(g) + 13/4 [AlH(CH3)2]2(g) → Ta2Al(s) + 3/2 Al(CH3)3(g) + 4 Al(CH3)2Cl(g) + 13/2 CH4(g)", "electronic energy, and free energy at 200, 300 and 400 °C with each gas at 1 bar, in eV": {"rev-vdW-DF2": [-5.49, -9.33, -10.19, -11.01], "r²SCAN+rVV10": [-5.34, -9.18, -10.03, -10.86], "optB88-vdW": [-4.84, -8.68, -9.53, -10.36], "RPBE": [-6.1, -9.95, -10.8, -11.62]}, "agreement": "The functionals agree on the sign at 300 °C, where they differ by up to 1.27 eV, or 13% of its mean size.", "by_other_methods": {"about": "Enthalpy at 298 K, partly from measurement. The gases and the solid's free atoms are in each method, in Gaussians, with rev-vdW-DF2's vibrations. The atoms condense by their elements' measured enthalpies of sublimation (CRC Handbook, 2000), and a compound forms from its elements in rev-vdW-DF2. It has no spin–orbit coupling, whose lowering of a heavy atom would put deposition further downhill. No rate or simulation uses it. Against the tabulated enthalpies of 12 reductions of gaseous halides and oxides by H₂, the mean absolute error was 0.46 eV (20% of the mean size) in ωB97M-V, 0.55 (23%) in ωB97M(2) and 0.35 (15%) in CCSD(T). So ωB97M-V missed our pass mark (0.5 eV and 15%). On the 26 reactions by which the slabs' methods were checked, the mean absolute error was 0.72 eV (21% of the mean size) in ωB97M-V, 0.85 (25%) in ωB97M(2) and 0.32 (9.4%) in CCSD(T). On the 3 that burn ligands, the mean absolute error was 1.68 eV (2.7% of the mean size) in ωB97M-V, 1.68 (2.7%) in ωB97M(2) and 0.32 (2.1%) in CCSD(T) (on the 1 that gave a value). No scored case had Rh or Ir.", "enthalpy_at_25_°C_eV": {"CCSD(T)": -5.8, "ωB97M-V": -6.15, "ωB97M(2)": -5.39}}}, "doses": [{"dose": "Ta(CH3)3Cl2", "sum": "5/6 Al3Ta(s) + 2 Ta(CH3)3Cl2(g) + 8/3 Ta(CH3)2* + 23/6 H* → Ta2Al(s) + 3/2 Al(CH3)3(g) + 3 Ta(CH3)Cl* + 1/2 TaCl2* + 23/6 CH4(g)", "steps": [{"step": "Ta(CH3)3Cl2(g) → Ta(CH3)3Cl2*", "times": "2", "rev-vdW-DF2": [-0.57, 0.0, 3.7, 3.6, 3.6], "r²SCAN+rVV10": [-0.56, 0.0, 3.7, 3.6, 3.6], "optB88-vdW": [-0.66, 0.0, 3.7, 3.6, 3.6], "RPBE": [0.19, 0.19, -2.6, -2.1, -1.6]}, {"step": "Ta(CH3)3Cl2* → Ta(CH3)3Cl* + Cl*", "times": "2", "rev-vdW-DF2": [-1.81, 0.26, 9.2, 9.7, 10.0], "r²SCAN+rVV10": [-1.84, 0.36, 8.2, 8.8, 9.3], "optB88-vdW": [-1.64, 0.23, 9.5, 9.9, 10.2], "RPBE": [-1.04, 0.6, 5.6, 6.7, 7.4], "bonds_at_the_saddle": "Ta–Cl 3.30 Å", "log10_prefactor": 12.0}, {"step": "Ta(CH3)3Cl* → Ta(CH3)2Cl* + CH3*", "times": "2", "rev-vdW-DF2": [0.2, 0.64, 7.2, 8.3, 9.2], "r²SCAN+rVV10": [0.29, 0.72, 6.3, 7.7, 8.6], "optB88-vdW": [0.14, 0.57, 7.9, 8.9, 9.7], "RPBE": [-0.01, 0.52, 8.4, 9.4, 10.1], "bonds_at_the_saddle": "Ta–C 3.41 Å", "log10_prefactor": 14.0}, {"step": "Ta(CH3)2Cl* → Ta(CH3)Cl* + CH3*", "times": "2", "rev-vdW-DF2": [0.11, 0.57, 7.6, 8.7, 9.4], "r²SCAN+rVV10": [0.26, 0.63, 7.0, 8.2, 9.0], "optB88-vdW": [0.03, 0.52, 8.1, 9.1, 9.8], "RPBE": [-0.2, 0.39, 9.5, 10.2, 10.8], "bonds_at_the_saddle": "Ta–C 3.98 Å", "log10_prefactor": 13.7}, {"step": "2/5 Al3Ta(s) → 1/5 Ta2Al(s) + Al*", "times": "25/12", "reaction_energy_eV": {"rev-vdW-DF2": 0.61, "r²SCAN+rVV10": 0.75, "optB88-vdW": 0.59, "RPBE": 0.6}}, {"step": "Ta(CH3)2* + H* → Ta(CH3)* + CH4*", "times": "8/3", "rev-vdW-DF2": [0.0, 4.2, 5.7, 6.7], "r²SCAN+rVV10": [0.06, 0.65, 5.1, 6.4, 7.4], "optB88-vdW": [0.0, 0.81, 3.4, 5.0, 6.1], "RPBE": [-0.2, 0.7, 4.5, 6.0, 6.9], "bonds_at_the_saddle": "Ta–C 2.38 Å, C–H 1.43 Å", "log10_prefactor": 12.1}, {"step": "Ta(CH3)* + Cl* → Ta(CH3)Cl*", "times": "3/2", "rev-vdW-DF2": [-0.67, 0.13, 11.1, 11.4, 11.6], "r²SCAN+rVV10": [-0.76, 0.13, 11.2, 11.4, 11.6], "optB88-vdW": [-0.66, 0.12, 11.3, 11.5, 11.7], "RPBE": [-0.65, 0.13, 11.2, 11.4, 11.6], "bonds_at_the_saddle": "Ta–Cl 3.79 Å", "log10_prefactor": 12.5}, {"step": "Ta(CH3)Cl* + Cl* → Ta(CH3)Cl2*", "times": "1/2", "rev-vdW-DF2": [-0.23, 0.28, 9.2, 9.7, 10.1], "r²SCAN+rVV10": [-0.33, 0.25, 9.5, 10.0, 10.3], "optB88-vdW": [-0.18, 0.3, 9.0, 9.6, 10.0], "RPBE": [0.02, 0.41, 7.8, 8.6, 9.1], "bonds_at_the_saddle": "Ta–Cl 4.10 Å", "log10_prefactor": 12.2}, {"step": "Ta(CH3)Cl2* → TaCl2* + CH3*", "times": "1/2", "rev-vdW-DF2": [0.19, 7.0, 8.2, 9.0], "r²SCAN+rVV10": [0.34, 0.68, 6.3, 7.6, 8.5], "optB88-vdW": [0.12, 0.59, 7.4, 8.5, 9.2], "RPBE": [-0.09, 0.47, 8.6, 9.5, 10.1], "bonds_at_the_saddle": "Ta–C 3.99 Å", "log10_prefactor": 13.6}, {"step": "Ta(CH3)* + H* → Ta* + CH4*", "times": "7/6", "note": "Its top is the highest of several saddles.", "rev-vdW-DF2": [-0.05, 0.47, 7.7, 8.7, 9.3], "r²SCAN+rVV10": [0.06, 0.35, 9.0, 9.7, 10.2], "optB88-vdW": [-0.06, 0.55, 6.9, 8.0, 8.7], "RPBE": [-0.25, 0.39, 8.5, 9.3, 9.9], "bonds_at_the_saddle": "Ta–C 2.21 Å, C–H 1.45 Å", "log10_prefactor": 12.8}, {"step": "CH4* → CH4(g)", "times": "23/6", "rev-vdW-DF2": [0.13, 0.13, 11.4, 11.4, 11.5], "r²SCAN+rVV10": [0.14, 0.14, 11.4, 11.4, 11.4], "optB88-vdW": [0.17, 0.17, 11.1, 11.2, 11.2], "RPBE": [-0.05, 0.0, 13.0, 13.0, 12.8], "log10_prefactor": 12.6}, {"step": "Ta* → Ta(s)", "times": "7/6", "reaction_energy_eV": {"rev-vdW-DF2": -2.2, "r²SCAN+rVV10": -2.41, "optB88-vdW": -2.14, "RPBE": -2.03}}, {"step": "2 Ta(s) + Al* → Ta2Al(s)", "times": "7/12", "reaction_energy_eV": {"rev-vdW-DF2": -0.96, "r²SCAN+rVV10": -1.23, "optB88-vdW": -0.92, "RPBE": -1.01}}, {"step": "Al* + H* → AlH*", "times": "3/2", "rev-vdW-DF2": [0.11, 0.15, 11.5, 11.8, 12.0], "r²SCAN+rVV10": [0.16, 10.8, 11.2, 11.5], "optB88-vdW": [0.1, 0.13, 11.7, 12.0, 12.1], "RPBE": [0.13, 0.16, 11.4, 11.7, 11.9], "bonds_at_the_saddle": "Al–H 2.36 Å", "log10_prefactor": 13.1}, {"step": "AlH* + CH3* → AlH(CH3)*", "times": "3/2", "rev-vdW-DF2": [-0.71, 0.07, 11.0, 11.1, 11.2], "r²SCAN+rVV10": [-0.95, 0.0, 12.3, 12.2, 12.1], "optB88-vdW": [-0.68, 0.12, 10.5, 10.7, 10.8], "RPBE": [-0.72, 0.18, 9.8, 10.1, 10.4], "bonds_at_the_saddle": "Al–C 2.61 Å", "log10_prefactor": 11.7}, {"step": "AlH(CH3)* + CH3* → AlH(CH3)2*", "times": "3/2", "rev-vdW-DF2": [-0.29, 9.5, 9.9, 10.2], "r²SCAN+rVV10": [-0.41, 0.13, 10.5, 10.7, 10.9], "optB88-vdW": [-0.27, 0.26, 9.1, 9.6, 9.9], "RPBE": [-0.15, 0.34, 8.3, 8.9, 9.3], "bonds_at_the_saddle": "Al–C 3.59 Å", "log10_prefactor": 11.9}, {"step": "AlH(CH3)2* → Al(CH3)2* + H*", "times": "3/2", "rev-vdW-DF2": [0.65, 0.65, 7.3, 8.5, 9.4], "r²SCAN+rVV10": [0.77, 0.77, 6.0, 7.5, 8.5], "optB88-vdW": [0.65, 0.65, 7.4, 8.6, 9.5], "RPBE": [7.6, 8.8, 9.6], "bonds_at_the_saddle": "Al–H 2.29 Å", "log10_prefactor": 14.3}, {"step": "Al(CH3)2* + CH3* → Al(CH3)3*", "times": "3/2", "rev-vdW-DF2": [-0.18, 0.13, 9.7, 9.9, 10.1], "r²SCAN+rVV10": [-0.34, 0.04, 10.7, 10.8, 10.8], "optB88-vdW": [-0.12, 0.17, 9.3, 9.6, 9.9], "RPBE": [-0.01, 0.26, 8.3, 8.8, 9.2], "bonds_at_the_saddle": "Al–C 3.39 Å", "log10_prefactor": 11.1}, {"step": "Al(CH3)3* → Al(CH3)3(g)", "times": "3/2", "rev-vdW-DF2": [1.18, 1.18, 6.5, 8.5, 9.9], "r²SCAN+rVV10": [1.39, 1.39, 4.2, 6.6, 8.3], "optB88-vdW": [1.12, 1.12, 7.0, 9.0, 10.3], "RPBE": [0.26, 0.26, 13.0, 13.1, 13.1], "log10_prefactor": 18.8}]}, {"dose": "AlH(CH3)2", "sum": "13/4 [AlH(CH3)2]2(g) + 3 Ta(CH3)Cl* + 1/2 TaCl2* → 5/6 Al3Ta(s) + 4 Al(CH3)2Cl(g) + 8/3 Ta(CH3)2* + 8/3 CH4(g) + 23/6 H*", "steps": [{"step": "[AlH(CH3)2]2(g) → 2 AlH(CH3)2*", "times": "13/4", "rev-vdW-DF2": [-1.86, 0.0, 4.8, 4.4, 2.9], "r²SCAN+rVV10": [-2.17, 0.0, 4.9, 4.8, 4.2], "optB88-vdW": [-1.74, 0.0, 4.8, 4.5, 3.1], "RPBE": [-0.67, 0.0, 4.7, 3.0, 0.6]}, {"step": "AlH(CH3)2* → AlH(CH3)* + CH3*", "times": "13/2", "rev-vdW-DF2": [0.29, 8.1, 9.0, 9.6], "r²SCAN+rVV10": [0.41, 0.54, 7.7, 8.7, 9.4], "optB88-vdW": [0.27, 0.53, 7.8, 8.8, 9.4], "RPBE": [0.15, 0.49, 8.2, 9.1, 9.7], "bonds_at_the_saddle": "Al–C 3.59 Å", "log10_prefactor": 13.4}, {"step": "AlH(CH3)* → AlH* + CH3*", "times": "5/2", "rev-vdW-DF2": [0.71, 0.78, 4.2, 5.6, 6.5], "r²SCAN+rVV10": [0.95, 0.95, 2.9, 4.5, 5.7], "optB88-vdW": [0.68, 0.8, 4.0, 5.4, 6.4], "RPBE": [0.72, 0.9, 2.9, 4.5, 5.6], "bonds_at_the_saddle": "Al–C 2.61 Å", "log10_prefactor": 12.5}, {"step": "TaCl2* + CH3* → Ta(CH3)Cl2*", "times": "1/2", "rev-vdW-DF2": [-0.19, 7.1, 7.9, 8.5], "r²SCAN+rVV10": [-0.34, 0.34, 8.1, 8.7, 9.1], "optB88-vdW": [-0.12, 0.46, 6.8, 7.6, 8.2], "RPBE": [0.09, 0.56, 5.8, 6.8, 7.5], "bonds_at_the_saddle": "Ta–C 3.99 Å", "log10_prefactor": 11.7}, {"step": "Ta(CH3)Cl2* → Ta(CH3)Cl* + Cl*", "times": "1/2", "rev-vdW-DF2": [0.23, 8.0, 8.9, 9.6], "r²SCAN+rVV10": [0.33, 0.58, 7.2, 8.3, 9.0], "optB88-vdW": [0.18, 0.48, 8.3, 9.2, 9.8], "RPBE": [-0.02, 0.4, 9.2, 9.9, 10.4], "bonds_at_the_saddle": "Ta–Cl 4.10 Å", "log10_prefactor": 13.4}, {"step": "Ta(CH3)Cl* + CH3* → Ta(CH3)2Cl*", "times": "7/2", "rev-vdW-DF2": [-0.11, 0.46, 6.9, 7.7, 8.3], "r²SCAN+rVV10": [-0.26, 0.37, 7.8, 8.5, 9.0], "optB88-vdW": [-0.03, 0.49, 6.5, 7.4, 8.0], "RPBE": [0.2, 0.59, 5.5, 6.5, 7.3], "bonds_at_the_saddle": "Ta–C 3.98 Å", "log10_prefactor": 11.7}, {"step": "Ta(CH3)2Cl* → Ta(CH3)2* + Cl*", "times": "7/2", "rev-vdW-DF2": [0.26, 0.52, 7.8, 8.8, 9.4], "r²SCAN+rVV10": [0.37, 0.58, 7.3, 8.3, 9.0], "optB88-vdW": [0.2, 8.0, 8.9, 9.6], "RPBE": [-0.02, 0.41, 9.0, 9.8, 10.3], "bonds_at_the_saddle": "Ta–Cl 4.07 Å", "log10_prefactor": 13.4}, {"step": "AlH(CH3)* + Cl* → AlH(CH3)Cl*", "times": "4", "rev-vdW-DF2": [-0.45, 0.0, 13.0, 12.9, 12.8], "r²SCAN+rVV10": [0.0, 13.0, 13.0, 12.9], "optB88-vdW": [-0.47, 0.0, 13.0, 12.9, 12.8], "RPBE": [-0.36, 0.0, 12.4, 12.3, 12.3], "bonds_at_the_saddle": "Al–Cl 3.29 Å", "log10_prefactor": 12.9}, {"step": "AlH(CH3)Cl* → Al(CH3)Cl* + H*", "times": "4", "rev-vdW-DF2": [0.64, 0.64, 7.0, 8.2, 9.1], "r²SCAN+rVV10": [0.7, 0.7, 6.4, 7.7, 8.7], "optB88-vdW": [0.66, 0.66, 6.8, 8.0, 9.0], "RPBE": [0.61, 0.61, 7.4, 8.5, 9.4], "bonds_at_the_saddle": "Al–H 2.58 Å", "log10_prefactor": 13.9}, {"step": "Al(CH3)Cl* + CH3* → Al(CH3)2Cl*", "times": "4", "rev-vdW-DF2": [-0.25, 0.18, 9.9, 10.2, 10.5], "r²SCAN+rVV10": [-0.37, 0.1, 10.8, 11.0, 11.1], "optB88-vdW": [-0.23, 9.5, 9.9, 10.2], "RPBE": [-0.09, 0.3, 8.7, 9.2, 9.6], "bonds_at_the_saddle": "Al–C 3.65 Å", "log10_prefactor": 11.8}, {"step": "Al(CH3)2Cl* → Al(CH3)2Cl(g)", "times": "4", "rev-vdW-DF2": [1.51, 1.51, 2.6, 5.2, 7.1], "r²SCAN+rVV10": [1.69, 1.69, 0.7, 3.7, 5.7], "optB88-vdW": [1.48, 1.48, 3.0, 5.6, 7.3], "RPBE": [12.1, 13.1, 13.1], "log10_prefactor": 18.6}, {"step": "AlH* → Al* + H*", "times": "5/2", "rev-vdW-DF2": [-0.11, 0.04, 12.8, 12.8, 12.9], "r²SCAN+rVV10": [-0.16, 0.06, 12.5, 12.6, 12.7], "optB88-vdW": [-0.1, 0.03, 12.8, 12.9, 12.9], "RPBE": [-0.13, 0.03, 12.8, 12.9, 12.9], "bonds_at_the_saddle": "Al–H 2.36 Å", "log10_prefactor": 13.2}, {"step": "Ta(CH3)2* + H* → Ta(CH3)* + CH4*", "times": "11/6", "values": "as above"}, {"step": "Ta(CH3)* + H* → Ta* + CH4*", "times": "5/6", "values": "as above"}, {"step": "Ta(CH3)* + CH3* → Ta(CH3)2*", "rev-vdW-DF2": [-0.53, 0.31, 8.8, 9.3, 9.7], "r²SCAN+rVV10": [-0.65, 9.8, 10.2, 10.4], "optB88-vdW": [-0.49, 0.32, 8.7, 9.3, 9.7], "RPBE": [-0.47, 0.38, 8.0, 8.7, 9.2], "bonds_at_the_saddle": "Ta–C 3.27 Å", "log10_prefactor": 12.1}, {"step": "CH4* → CH4(g)", "times": "8/3", "values": "as above"}, {"step": "Ta* → Ta(s)", "times": "5/6", "values": "as above"}, {"step": "1/3 Ta(s) + Al* → 1/3 Al3Ta(s)", "times": "5/2", "reaction_energy_eV": {"rev-vdW-DF2": -0.67, "r²SCAN+rVV10": -0.83, "optB88-vdW": -0.65, "RPBE": -0.67}}]}]}, "competing_reactions": {"fastest_steps_of_each_reactant_and_ligand": {"Ta(CH3)3Cl2*": [{"step": "Ta(CH3)3Cl2* → Ta(CH3)3Cl2(g)", "rev-vdW-DF2": [0.57, 0.57, 11.2, 12.1, 12.7], "r²SCAN+rVV10": [0.56, 0.56, 11.2, 12.1, 12.7], "optB88-vdW": [0.66, 0.66, 10.2, 11.2, 12.0], "RPBE": [-0.19, 0.0, 13.0, 13.1, 13.1], "log10_prefactor": 17.1}, {"step": "Ta(CH3)3Cl2* + Al* → Ta(CH3)3Cl* + AlCl*", "note": "Its top isn't a converged saddle, but is held where a learned potential's was.", "rev-vdW-DF2": [-1.54, 0.12, 9.7, 9.9, 10.1], "r²SCAN+rVV10": [-1.62, 0.18, 9.0, 9.3, 9.6], "optB88-vdW": [-1.38, 0.09, 9.9, 10.1, 10.2], "RPBE": [-0.78, 0.44, 6.3, 7.1, 7.7], "log10_prefactor": 10.9}, {"step": "Ta(CH3)3Cl2* → Ta(CH3)3Cl* + Cl*", "values": "as above"}], "AlH(CH3)2*": [{"step": "AlH(CH3)2* → AlH(CH3)* + CH3*", "values": "as above"}, {"step": "AlH(CH3)2* → Al(CH3)2* + H*", "values": "as above"}, {"step": "Ta(CH3)3Cl2* + AlH(CH3)2* → Ta(CH3)3Cl* + AlH(CH3)2Cl*", "note": "Its top is the highest of several saddles.", "rev-vdW-DF2": [-1.64, 6.0, 7.1, 7.9], "r²SCAN+rVV10": [-1.54, 0.85, 3.5, 5.1, 6.2], "optB88-vdW": [-1.61, 0.52, 7.0, 8.0, 8.7], "RPBE": [-1.04, 1.04, 1.5, 3.4, 4.7], "bonds_at_the_saddle": "Ta–Cl 2.31 Å, Cl–Al 3.99 Å", "log10_prefactor": 12.6}, {"step": "AlH(CH3)2* → AlH(CH3)2(g)", "rev-vdW-DF2": [1.7, 1.7, 1.0, 4.0, 6.0], "r²SCAN+rVV10": [1.96, 1.96, -1.7, 1.8, 4.2], "optB88-vdW": [1.65, 1.65, 1.5, 4.4, 6.4], "RPBE": [1.01, 1.01, 8.3, 10.0, 11.2], "log10_prefactor": 18.9}], "CH3*": [{"step": "CH3* → CH2* + H*", "rev-vdW-DF2": [0.58, 1.52, -2.6, 0.0, 1.8], "r²SCAN+rVV10": [1.48, -2.1, 0.3, 2.1], "optB88-vdW": [0.56, 1.65, -4.0, -1.2, 0.8], "RPBE": [0.72, 1.81, -5.6, -2.6, -0.4], "bonds_at_the_saddle": "C–H 1.67 Å", "log10_prefactor": 13.3}, {"step": "CH3* → CH3(g)", "rev-vdW-DF2": [2.13, 2.13, -6.2, -2.5, 0.1], "r²SCAN+rVV10": [1.94, 1.94, -4.2, -0.8, 1.5], "optB88-vdW": [2.14, 2.14, -6.3, -2.6, 0.0], "RPBE": [1.8, 1.8, -2.7, 0.4, 2.6], "log10_prefactor": 16.2}]}, "the_precursor_alone": {"gases_given_off_less_taken_up_per_nm2": {"H2(g)": 13, "C2H4(g)": 13, "Ta(CH3)3Cl2(g)": -11, "AlCl3(g)": 5.7, "CH3(g)": 2.6, "CH4(g)": 1.9, "HCl(g)": 1.8}, "left_on_each_nm2": {"Cl*": 1.6, "AlCl3*": 0.083}, "one_of_its_routes": "7/15 Al3Ta(s) + Ta(CH3)3Cl2(g) → 11/15 Ta2Al(s) + 2/3 AlCl3(g) + 3 CH3(g)", "steps": [{"step": "Ta(CH3)3Cl2(g) → Ta(CH3)3Cl2*", "values": "as above"}, {"step": "Ta(CH3)3Cl2* → Ta(CH3)3Cl* + Cl*", "values": "as above"}, {"step": "Ta(CH3)3Cl* → Ta(CH3)2Cl* + CH3*", "values": "as above"}, {"step": "Ta(CH3)2Cl* → Ta(CH3)Cl* + CH3*", "values": "as above"}, {"step": "CH3* → CH3(g)", "times": "3", "values": "as above"}, {"step": "Ta(CH3)Cl* + Cl* → Ta(CH3)Cl2*", "values": "as above"}, {"step": "Ta(CH3)Cl2* → TaCl2* + CH3*", "values": "as above"}, {"step": "TaCl2* → TaCl* + Cl*", "rev-vdW-DF2": [0.41, 0.68, 5.2, 6.4, 7.3], "r²SCAN+rVV10": [0.37, 0.75, 4.4, 5.8, 6.8], "optB88-vdW": [0.38, 0.64, 5.5, 6.7, 7.5], "RPBE": [0.24, 0.65, 5.5, 6.7, 7.5], "bonds_at_the_saddle": "Ta–Cl 3.67 Å", "log10_prefactor": 12.4}, {"step": "TaCl* → Ta* + Cl*", "rev-vdW-DF2": [0.77, 0.92, 2.5, 4.3, 5.5], "r²SCAN+rVV10": [1.04, 1.19, -0.3, 1.9, 3.5], "optB88-vdW": [0.77, 0.91, 2.7, 4.4, 5.6], "RPBE": [0.9, 1.05, 1.2, 3.1, 4.5], "bonds_at_the_saddle": "Ta–Cl 4.01 Å", "log10_prefactor": 12.4}, {"step": "Ta* → Ta(s)", "values": "as above"}, {"step": "2/5 Al3Ta(s) → 1/5 Ta2Al(s) + Al*", "times": "7/6", "values": "as above"}, {"step": "2 Ta(s) + Al* → Ta2Al(s)", "times": "1/2", "values": "as above"}, {"step": "Al* + Cl* → AlCl*", "times": "2/3", "rev-vdW-DF2": [0.28, 8.1, 8.9, 9.4], "r²SCAN+rVV10": [0.46, 7.7, 8.6, 9.2], "optB88-vdW": [0.26, 0.42, 8.1, 8.9, 9.5], "RPBE": [0.26, 0.37, 8.6, 9.3, 9.8], "bonds_at_the_saddle": "Al–Cl 2.26 Å", "log10_prefactor": 12.6}, {"step": "AlCl* + Cl* → AlCl2*", "times": "2/3", "rev-vdW-DF2": [0.0, 12.8, 12.7, 12.7], "r²SCAN+rVV10": [-0.61, 0.0, 13.0, 13.0, 13.0], "optB88-vdW": [-0.49, 0.0, 12.6, 12.6, 12.6], "RPBE": [-0.45, 0.02, 12.3, 12.4, 12.4], "bonds_at_the_saddle": "Al–Cl 3.12 Å", "log10_prefactor": 12.7}, {"step": "AlCl2* + Cl* → AlCl3*", "times": "2/3", "rev-vdW-DF2": [-0.48, 0.06, 11.8, 11.9, 12.0], "r²SCAN+rVV10": [-0.56, 0.07, 11.7, 11.8, 11.9], "optB88-vdW": [-0.5, 0.04, 12.0, 12.1, 12.2], "RPBE": [-0.39, 0.05, 11.9, 12.0, 12.1], "bonds_at_the_saddle": "Al–Cl 5.23 Å", "log10_prefactor": 12.4}, {"step": "AlCl3* → AlCl3(g)", "times": "2/3", "rev-vdW-DF2": [2.32, 2.32, -7.3, -3.2, -0.4], "r²SCAN+rVV10": [2.44, 2.44, -8.6, -4.3, -1.3], "optB88-vdW": [2.3, 2.3, -7.2, -3.1, -0.3], "RPBE": [1.45, 1.45, 1.9, 4.4, 6.1], "log10_prefactor": 17.1}]}, "by_thermodynamics": {"about": "Each reactant's most favourable overall reaction by itself or with the film, whatever its rate, among the calculated solids and this network's gases, by rev-vdW-DF2's free energy at 300 °C.", "Ta(CH3)3Cl2": {"reaction": "10/13 Al3Ta(s) + Ta(CH3)3Cl2(g) → 0.4103 Al4C3(s) + 2/3 AlCl3(s) + 23/13 TaC(s) + 9/2 H2(g)", "electronic energy, and free energy at 200, 300 and 400 °C with each gas at 1 bar, in eV": {"rev-vdW-DF2": [-2.66, -4.83, -5.11, -5.41], "r²SCAN+rVV10": [-2.38, -4.56, -4.84, -5.14], "optB88-vdW": [-2.87, -5.04, -5.33, -5.62], "RPBE": [-0.5, -2.67, -2.96, -3.25]}, "agreement": "The functionals agree on the sign at 300 °C, where they differ by up to 2.37 eV, or 52% of its mean size."}, "AlH(CH3)2": {"reaction": "5/13 Al3Ta(s) + AlH(CH3)2(g) → 7/13 Al4C3(s) + 5/13 TaC(s) + 7/2 H2(g)", "electronic energy, and free energy at 200, 300 and 400 °C with each gas at 1 bar, in eV": {"rev-vdW-DF2": [-1.95, -2.14, -2.34], "r²SCAN+rVV10": [-0.48, -1.92, -2.11, -2.31], "optB88-vdW": [-0.63, -2.07, -2.26, -2.46], "RPBE": [0.49, -0.95, -1.15, -1.34]}}}, "decomposition_in_the_gas": {"method": "Single points in Gaussian bases in our DFT code, on PBE0-D3(BJ) structures, for the single steps that a search with the learned potential OrbMol-v2 found likeliest. Saddles have transition-state theory's rates, and bonds that break without one a ceiling, from rejoining at every collision. Surfaces, chains and routes of several steps aren't counted, and can be far faster. Against 5 measured rates of silanes' and aluminium alkyls' eliminations at high pressure, the rates were off by a mean factor of 18.1 in ωB97M-V, 19.8 in PBE0-D3(BJ) and 86.0 in r²SCAN-D4. So ωB97M-V missed our pass mark (tenfold, with differences under 50% off and 85% right in sign). No transition metal's rate was checked, nor the slowing at low pressure. These rates aren't in the simulation.", "Ta(CH3)3Cl2": {"fastest_at_400_°C": "Ta(CH3)3Cl2 → Ta(CH2)(CH3)Cl2 + CH4", "doubts": ["The total lacks Ta(CH3)3Cl2 → Ta(CH3)Cl2 + C2H6, which has no rate but may be faster."], "log10 of the calculated channels' forward rate per second at 200, 300 and 400 °C": {"ωB97M-V": [-5.2, -1.8, 0.7], "PBE0-D3(BJ)": [-3.7, -0.6, 1.6], "r²SCAN-D4": [-3.6, -0.5, 1.7], "ωB97M(2)": [-4.0, -0.9, 1.4], "CCSD(T)": [-3.5, -0.4, 1.7]}}, "AlH(CH3)2": {"fastest_at_400_°C": "AlH(CH3)2 → AlH(CH3) + CH3", "doubts": ["Some of these results are doubtful; see the notes after them."], "log10 of a ceiling on the calculated channels' forward rate per second at 200, 300 and 400 °C": {"ωB97M-V": [-20.9, -14.0, -9.5], "PBE0-D3(BJ)": [-19.9, -12.5, -7.8], "r²SCAN-D4": [-18.8, -11.5, -6.9], "ωB97M(2)": [-21.1, -13.9, -9.3], "CCSD(T)": [-20.2, -13.2, -8.7]}, "notes_on_the_results": {"doubts": ["The splitting of Al2H2(CH3)4 or Al3H3(CH3)6 isn't counted as decomposition. The total lacks their reactions with each other, and the oligomers' own channels."]}}}}, "simulated_growth": {"about": "Simulated every 25 °C. Growth is the metal's atoms a nm² in the last cycle, and counts from 0.15. It's unlimited, as in chemical vapour deposition, if it's over 30 or if a dose of the precursor by itself still deposits over a quarter as much after 200 to 1,900 s of it, on the shared steps, which lack any traps or routes that this cycle's add. That deposit may then still be changing, by tenfold or more. What one reactant deposits otherwise is named at about that share, and etching is a net loss of the metal. Such rates assume an endless supply of gas. Self-limited growth needn't be saturated, since the cycle may clear the residues that stop a reactant by itself. A window is where growth is self-limited, the metal's share of the deposit is within 9 at.% of the film's, the precursor doesn't go on depositing with its residues, and no foreign solid is named. One is named only if it's favoured at the end of every dose (in unlimited growth, of the precursor's), among the elements and the incomplete set of compounds, nearly all binary, that were calculated. The face also has to hold over one atom a nm² of each of its foreign elements, even if only in whole ligands, so a solid may be favoured within a window too. Of several, the one that gains most for each of its atoms is named, though another may be more stable. The precursor's part of a deposit is its metal, and that co-reactant's is all the rest. A rise from one length to the next is steep if each usual dose's length adds over 0.15 atoms a nm², and over a quarter of the usual growth. Growth doesn't count as self-limited where that part passes 45 atoms a nm² (80 for the precursor on a metal, with a co-reactant of Si or B, or with one of Al or Zn where the precursor alone deposits under 0.15) with or after a steep rise, even if it then levels off. Where the hundredfold dose gave under 45, but over 13.5 and over 22.5 times the usual growth, a dose 1,000 times as long was run too, which counts only if its own rise is steep. All those runs start from the clean face, which a longer dose can poison sooner, so a rise can be missed. All four functionals put every checked deposition from a halide, a carbonyl or RuO4 too far uphill, by about half of its enthalpy's mean size, so a lack of growth, or etching, may be false even where they agree.", "doubt": "Any metal from the precursor by itself grows at this compound face's rates, though it would soon cover the face, so such growth may be false. The precursor's carbon has no sink in the model's main runs, so any that stays shuts the face, and limits the growth by assumption. A lack of deposition by the precursor alone, or a window's upper end, is therefore no sign that it's stable. In the other limit, if its carbon can also become graphite with no barrier, which may be too easy, the precursor alone first goes on depositing at 350 °C in rev-vdW-DF2.", "rev-vdW-DF2": {"outcomes": {"50 to 100 °C": "no growth of Al3Ta", "125 °C": "growth, with solid TaC favoured; the deposit rises steeply with a longer dose of AlH(CH3)2, to several layers", "150 °C": "growth, off the film's composition, with solid TaC favoured; the deposit rises steeply with a longer dose of AlH(CH3)2, to several layers", "175 °C": "growth, with solid TaC favoured; the deposit rises steeply with a longer dose of AlH(CH3)2, to several layers", "200 °C": "growth, with solid C favoured; the co-reactant by itself, from the clean face, goes on depositing its own metal", "225 °C": "growth, off the film's composition, with solid C favoured; the co-reactant by itself, from the clean face, goes on depositing its own metal", "250 °C": "the cycles deposit an excess of the co-reactant's metal, off the film's composition; the co-reactant by itself, from the clean face, goes on depositing its own metal", "275 to 475 °C": "the cycles deposit an excess of the co-reactant's metal, off the film's composition; a dose converts or removes nearly all of the main solid within reach, so the amounts may depend on that assumed depth; the co-reactant by itself, from the clean face, goes on depositing its own metal", "500 to 600 °C": "unlimited growth, off the film's composition; a dose converts or removes nearly all of the main solid within reach, so the amounts may depend on that assumed depth; the co-reactant by itself, from the clean face, goes on depositing its own metal", "625 to 650 °C": "unlimited growth, off the film's composition; a dose converts or removes nearly all of the main solid within reach, so the amounts may depend on that assumed depth; the co-reactant by itself, from the clean face, goes on depositing its own metal; the precursor by itself deposits more if its residues can form TaC"}, "°C": [200, 250, 300, 350], "Ta in a cycle": [18, 21, 21], "Ta from the precursor alone, with no sink for its carbon": [0, 0, 0.019, 0.0088, 0.028], "the same if its residues can form solids": [0, 0, 0.019, 0.0088, 0.028, 0.17, 1.2], "Ta from the precursor alone, if its residues can form solids, and its carbon graphite, with no barrier": [0, 0, 0.03, 0.0088, 0.029, 0.24, 1.5], "atoms from AlH(CH3)2 alone, in one dose after a long exposure of the clean face": [0], "atoms a nm² in a cycle with longer doses of AlH(CH3)2": {"125 °C": {"times as long": [1, 10, 1000], "Ta": [0.55, 2.4], "Al": [22, 180]}, "150 °C": {"times as long": [1, 10], "Al": [130]}, "175 °C": {"times as long": [1, 10], "Ta": [4.9, 6.3], "Al": [71, 230]}}, "C left in broken ligands by its first dose": [0.018, 0, 0, 0.009], "at_100_°C_where_the_cycles_give_no_growth": {"most_limiting_step": "Ta(CH3)* + H* → Ta* + CH4*, in the dose and purge of Ta(CH3)3Cl2. Its barrier on the bare face is 0.47 eV. Made ten times faster both ways, it raises the growth a few cycles later from 0.038 to 0.099, the most of 19 tried that pile up no residue. Over the last 20 of 200 more cycles the mean growth is 0.097 with that haste, and 0.038 without. It makes a bare adatom, which real growth may not need."}}, "r²SCAN+rVV10": {"outcomes": {"50 to 125 °C": "no growth of Al3Ta", "150 to 200 °C": "growth, with solid TaC favoured; the deposit rises steeply with a longer dose of AlH(CH3)2, to several layers", "225 °C": "growth, off the film's composition, with solid C favoured; the co-reactant by itself, from the clean face, goes on depositing its own metal", "250 to 275 °C": "the cycles deposit an excess of the co-reactant's metal, off the film's composition, with solid Al4C3 favoured; a dose converts or removes nearly all of the main solid within reach, so the amounts may depend on that assumed depth; the co-reactant by itself, from the clean face, goes on depositing its own metal", "300 to 625 °C": "the cycles deposit an excess of the co-reactant's metal, off the film's composition; a dose converts or removes nearly all of the main solid within reach, so the amounts may depend on that assumed depth; the co-reactant by itself, from the clean face, goes on depositing its own metal", "650 °C": "the cycles deposit an excess of the co-reactant's metal, off the film's composition; a dose converts or removes nearly all of the main solid within reach, so the amounts may depend on that assumed depth; the co-reactant by itself, from the clean face, goes on depositing its own metal; the precursor by itself deposits more if its residues can form TaC"}, "°C": [200, 250, 300, 350], "Ta in a cycle": [0, 4.5, 7.2, 10, 14], "Ta from the precursor alone, with no sink for its carbon": [0, 0, 0.007, 0.024, 0.011, 0.0085, 0.026], "Ta from the precursor alone, if its residues can form solids, and its carbon graphite, with no barrier": [0, 0, 0.024, 0.014, 0.0086, 0.029], "atoms from AlH(CH3)2 alone, in one dose after a long exposure of the clean face": [0, 0, 0.33, 9.9, 920, 5700], "atoms a nm² in a cycle with longer doses of AlH(CH3)2": {"150 °C": {"times as long": [1, 10, 1000], "Ta": [0.19], "Al": [24, 190]}, "175 °C": {"times as long": [1, 10], "Ta": [1.0], "Al": [16, 130]}, "200 °C": {"times as long": [1, 10], "Ta": [3.0], "Al": [70, 190]}}, "C left in broken ligands by its first dose": [0.012, 0, 0, 0], "at_125_°C_where_the_cycles_give_no_growth": {"most_limiting_step": "Ta(CH3)* + H* → Ta* + CH4*, in the dose and purge of Ta(CH3)3Cl2. Its barrier on the bare face is 0.35 eV. Made ten times faster both ways, it raises the growth a few cycles later from 0.033 to 0.085, the most of 14 tried that pile up no residue. Over the last 20 of 200 more cycles the mean growth is 0.088 with that haste, and 0.033 without. It makes a bare adatom, which real growth may not need."}}, "optB88-vdW": {"outcomes": {"50 to 100 °C": "no growth of Al3Ta", "125 to 175 °C": "self-limited growth, off the film's composition, with solid TaC favoured", "200 °C": "growth, off the film's composition, with solid TaC favoured; a dose converts or removes nearly all of the main solid within reach, so the amounts may depend on that assumed depth; the deposit rises steeply with a longer dose of AlH(CH3)2, to several layers", "225 °C": "self-limited growth; a dose converts or removes nearly all of the main solid within reach, so the amounts may depend on that assumed depth", "250 to 275 °C": "growth; a dose converts or removes nearly all of the main solid within reach, so the amounts may depend on that assumed depth; the co-reactant by itself, from the clean face, goes on depositing its own metal", "300 °C": "the cycles deposit an excess of the co-reactant's metal; a dose converts or removes nearly all of the main solid within reach, so the amounts may depend on that assumed depth; the co-reactant by itself, from the clean face, goes on depositing its own metal", "325 to 650 °C": "the cycles deposit an excess of the co-reactant's metal, off the film's composition; a dose converts or removes nearly all of the main solid within reach, so the amounts may depend on that assumed depth; the co-reactant by itself, from the clean face, goes on depositing its own metal"}, "°C": [200, 250, 300, 350], "Ta in a cycle": [20, 22, 22], "Ta from the precursor alone, with no sink for its carbon": [0, 0, 0.021, 0.021, 0.053, 0.17, 0.57], "Ta from the precursor alone, if its residues can form solids, and its carbon graphite, with no barrier": [0, 0, 0.02, 0.021, 0.053, 0.18, 0.58], "atoms from AlH(CH3)2 alone, in one dose after a long exposure of the clean face": [0, 0, 0.27, 54, 500, 4000], "atoms a nm² in a cycle with longer doses of AlH(CH3)2": {"150 °C": {"times as long": [1, 10], "Ta": [4.4], "Al": [17]}, "175 °C": {"times as long": [1, 10], "Ta": [5.0, 7.2], "Al": [44]}, "200 °C": {"times as long": [1, 10], "Ta": [8.9, 10], "Al": [27, 52]}, "225 °C": {"times as long": [1, 10], "Ta": [16], "Al": [130]}}, "still_changing_in_the_last_cycle": "100 °C", "C left in broken ligands by its first dose": [0.011, 0.01, 0.0088], "at_100_°C_where_the_cycles_give_no_growth": {"most_limiting_step": "Ta(CH3)* + H* → Ta* + CH4*, in the dose and purge of Ta(CH3)3Cl2. Its barrier on the bare face is 0.55 eV. Made ten times faster both ways, it raises the growth a few cycles later from 0.047 to 0.087, the most of 5 tried that pile up no residue. Over the last 20 of 200 more cycles the mean growth is 0.07 with that haste, and 0.04 without. It makes a bare adatom, which real growth may not need."}}, "RPBE": {"outcomes": {"50 to 150 °C": "no growth of Al3Ta", "175 to 650 °C": "the cycles deposit an excess of the co-reactant's metal; the co-reactant by itself, from the clean face, goes on depositing its own metal"}, "°C": [200, 250, 300, 350], "Ta in a cycle": [0, 0, 0, 0, 0, 0, 0], "Ta from the precursor alone, with no sink for its carbon": [0, 0, 0, 0, 0, 0, 0], "Ta from the precursor alone, if its residues can form solids, and its carbon graphite, with no barrier": [0, 0, 0, 0, 0, 0, 0], "atoms from AlH(CH3)2 alone, in one dose after a long exposure of the clean face": [0, 0.12, 8.4, 40, 260], "C left in broken ligands by its first dose": [0, 0, 0, 0, 0, 0, 0], "at_150_°C_where_the_cycles_give_no_growth": {"left_on_each_nm2": {"Al*": 16, "AlH2(CH3)*": 2.3, "AlH3*": 2.1, "H*": 1.2}}}, "rev-vdW-DF2, if every adsorbate crowds every other": {"50 to 125 °C": "no growth of Al3Ta", "150 °C": "no growth of Al3Ta, with solid TaC favoured", "175 to 200 °C": "self-limited growth, off the film's composition, with solid TaC favoured", "225 °C": "growth, off the film's composition; the co-reactant by itself, from the clean face, goes on depositing its own metal", "250 to 300 °C": "growth; a dose converts or removes nearly all of the main solid within reach, so the amounts may depend on that assumed depth; the co-reactant by itself, from the clean face, goes on depositing its own metal", "325 °C": "growth, off the film's composition; the co-reactant by itself, from the clean face, goes on depositing its own metal", "350 °C": "the cycles deposit an excess of the co-reactant's metal, off the film's composition; the co-reactant by itself, from the clean face, goes on depositing its own metal", "375 °C": "unlimited growth, off the film's composition; the co-reactant by itself, from the clean face, goes on depositing its own metal", "400 to 475 °C": "unlimited growth, off the film's composition; the co-reactant by itself, from the clean face, goes on depositing its own metal; the precursor by itself deposits more if its residues can form TaC", "500 to 600 °C": "unlimited growth, off the film's composition; the co-reactant by itself, from the clean face, goes on depositing its own metal", "625 to 650 °C": "unlimited growth, off the film's composition; the co-reactant by itself, from the clean face, goes on depositing its own metal; the precursor by itself deposits more if its residues can form TaC"}, "rev-vdW-DF2, if a metal atom can join or leave the film with one halogen, as at a kink": {"50 °C": "no growth of Al3Ta", "75 °C": "no growth of Al3Ta, with solid Ta2H (which is unstable to its elements at 300 °C, and so stands for an impure film) favoured", "100 to 150 °C": "self-limited growth, off the film's composition, with solid TaC favoured", "175 °C": "growth, off the film's composition, with solid TaC favoured; a dose converts or removes nearly all of the main solid within reach, so the amounts may depend on that assumed depth; the deposit rises steeply with a longer dose of AlH(CH3)2, to several layers", "200 °C": "growth, off the film's composition, with solid TaC favoured; a dose converts or removes nearly all of the main solid within reach, so the amounts may depend on that assumed depth; the co-reactant by itself, from the clean face, goes on depositing its own metal", "225 to 250 °C": "growth; a dose converts or removes nearly all of the main solid within reach, so the amounts may depend on that assumed depth; the co-reactant by itself, from the clean face, goes on depositing its own metal", "275 to 475 °C": "the cycles deposit an excess of the co-reactant's metal, off the film's composition; a dose converts or removes nearly all of the main solid within reach, so the amounts may depend on that assumed depth; the co-reactant by itself, from the clean face, goes on depositing its own metal", "500 to 600 °C": "unlimited growth, off the film's composition; a dose converts or removes nearly all of the main solid within reach, so the amounts may depend on that assumed depth; the co-reactant by itself, from the clean face, goes on depositing its own metal", "625 to 650 °C": "unlimited growth, off the film's composition; a dose converts or removes nearly all of the main solid within reach, so the amounts may depend on that assumed depth; the co-reactant by itself, from the clean face, goes on depositing its own metal; the precursor by itself deposits more if its residues can form TaC"}}, "one_simulated_cycle": {"about": "Only the largest amounts are given.", "doses": [{"dose": "Ta(CH3)3Cl2", "gases_given_off_less_taken_up": {"Al(CH3)3(g)": 2.6, "H2(g)": 0.17, "Al(CH3)2Cl(g)": 0.017}, "left_after_its_purge": {"Ta(CH3)Cl*": 1.3, "Ta(CH2)(CH3)*": 0.13, "Ta(CH3)Cl2*": 0.1}, "change_in_solids": {"Ta2Al(s)": 0.8, "Al3Ta(s)": -0.75}}, {"dose": "AlH(CH3)2", "gases_given_off_less_taken_up": {"CH4(g)": 8.8, "AlH(CH3)2(g)": -5.7, "[AlH(CH3)2]2(g)": -4.3, "Al(CH3)3(g)": 3.3, "Al(CH3)2Cl(g)": 2.4, "AlH2(CH3)(g)": 0.81}, "left_after_its_purge": {"AlH2(CH3)*": 4.6, "Ta(CH3)2*": 0.72, "CH3*": 0.1}}]}, "simulated_window_up_to_400_°C": {"rev-vdW-DF2": "none", "r²SCAN+rVV10": "none", "RPBE": "none", "rev-vdW-DF2, if every adsorbate crowds every other": "none", "rev-vdW-DF2, if a metal atom can join or leave the film with one halogen, as at a kink": "none", "self-limited growth, without the window's other conditions": {"rev-vdW-DF2": "none", "r²SCAN+rVV10": "none", "RPBE": "none"}}}